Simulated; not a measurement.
{"formula": "Na2ThF6", "space_group": "P321", "property": "lattice thermal conductivity", "of": {"temperature_K": 300}, "method": {"name": "the phonons' Boltzmann equation with three-phonon, four-phonon and isotope scattering, and wave-like tunnelling between branches, on forces from r²SCAN", "program": "The DFT code, phono3py 4.13 and FourPhonon 1.3, with our own scripts for the force constants", "known_error": "In our tests near 300 K, some in PBEsol, crystals that were too anharmonic for this method or had imaginary modes came out at 0.3 to 4 times the measured value."}, "notes": ["The crystal is taken as perfectly ordered, and any mixing of its elements on one kind of site, as in a solid solution, would usually lower the conductivity, and greatly if their masses differ widely.", "An element's sites are numbered in the order in which the structure lists them.", "Wavevectors q are in the reciprocal axes of the conventional cell.", "The vibrations are calculated without spin–orbit coupling, which can shift them with such heavy atoms.", "The remaining notes are on the crystal's structure and ground state.", "The gap of a halide in r²SCAN is typically 25 to 35% too narrow, by our tests.", "With spin–orbit coupling a gap in r²SCAN is usually too narrow, so it needn't be nearer the real one than the gap without."], "caution": "Some of these results are doubtful; see the notes after them.", "values": {"conductivity_W_per_m_K": null}, "structure": {"cell": {"a": 5.946, "c": 3.838}, "sites": [["Na", "2d", "1/3", "2/3", 0.4111], ["Th", "1a", 0, 0, 0], ["F", "3e", 0.618, 0, 0], ["F", "3f", 0.2536, 0, 0.5]], "relaxed_in": "r²SCAN", "starting_structure": "a calculated one from the Materials Project"}, "ground_state": {"method": "r²SCAN", "program": "dft", "energy_above_hull_meV_per_atom": 0, "magnetic_order": "none"}, "notes_on_the_results": {"notes": ["The conductivity isn't settled, since at 300 K the calculated widths of its phonons are on average 15.9% of their frequencies, counting none as over 100%, and we trust this perturbation theory only up to 8%. Without four-phonon scattering, whose calculated rates are unsure once they are so high, the mean width would be 10.2%. The fitted force constants give no imaginary phonon.", "The solution itself came to 1.02 W/(m K), as a mean over directions. That and the figures below may be far off, and count as no values. In our tests, crystals that were too anharmonic mostly came out at 0.4 to 0.9 times their measured conductivities, but CuI at 4 times. The force constants were fitted to the forces in 158 randomly displaced supercells, with Born charges found by perturbation theory with r²SCAN.", "By direction, the solution came to 0.93 W/(m K) in the plane of a and b, and 1.20 along c.", "The heat capacity is 2.82 MJ/(m³ K). In displacements as large as classical thermal motion's, the cubic forces are 20% of the harmonic ones. The strongest bonds set that figure, which says little of a loosely held atom. Over all the modes, most of which carry little heat, the phonons' widths are on average 15.9% of their frequencies, and would be 10.2% without four-phonon scattering. Four-phonon collisions make 32% of the scattering of those that carry the heat.", "Half of the heat is carried by phonons below 42 cm⁻¹, and nine tenths below 376, in a spectrum that reaches 476. Half is carried by free paths of over 3.7 nm, in modes that hold 0.89% of the heat capacity. Half is carried by phonons that are faster than 2.0 km/s, and half by those that live longer than 2.0 ps. These medians follow whichever modes still carry the heat, so more scattering can raise them.", "By frequency, in steps of 50 cm⁻¹ from zero, the shares of the heat are 54, 11, 6, 4, 3, 3, 7, 6 and 5%, with 1% above 450. By branch, counted from the lowest at each wavevector, the first 6 carry 17, 27, 16, 3, 4 and 3%, and the other 21 together 30%.", "These are the 8 modes with the largest shares of the heat on this mesh of 1,053 wavevectors, each with its number of equivalent wavevectors, its frequency, speed and lifetime, and their joint share: branch 3 at q = (1/9, 0, 0), ×6, 27 cm⁻¹, 3.5 km/s, 7.5 ps, 6.3%; branch 2 at q = (1/9, 0, 0), ×6, 17 cm⁻¹, 2.3 km/s, 12 ps, 4.3%; branch 2 at q = (0, 1/9, 1/13), ×6, 25 cm⁻¹, 2.4 km/s, 9.9 ps, 3.2%; branch 3 at q = (0, 0, 1/13), ×2, 34 cm⁻¹, 4.8 km/s, 5.4 ps, 2.9%; branch 1 at q = (1/9, 0, 0), ×6, 14 cm⁻¹, 1.9 km/s, 12 ps, 2.8%; branch 2 at q = (1/9, 0, 1/13), ×6, 24 cm⁻¹, 2.4 km/s, 8.4 ps, 2.8%; branch 3 at q = (1/9, 0, 1/13), ×6, 41 cm⁻¹, 4.1 km/s, 2.6 ps, 2.5%; branch 1 at q = (1/9, 0, 1/13), ×6, 21 cm⁻¹, 2.0 km/s, 9.8 ps, 2.4%. The modes nearest Γ also stand for the longer waves that the mesh misses, so their shares, and those of the lowest frequencies, depend on the mesh. The four-phonon rates are sampled at random, so the lifetime and share of a mode that is scattered mostly that way can be far off.", "It would be 31% higher without four-phonon scattering, the same with one isotope of each element, and the same by relaxation times, which treat every collision as resisting the flow. Tunnelling between modes gives 47% of it, or 0.48 W/(m K), which is left out of the shares of the heat above. Our own correction for the longest sound waves, which phono3py's mesh samples poorly, gives 7% of the conductivity. In grains of 100 nm, whose walls scatter every phonon, it is 0.97 W/(m K), or 95% as much. That includes 0.48 W/(m K) of tunnelling, which was calculated again with the walls' scattering added to the modes' widths. Of the heat in those grains, tunnelling aside, half is carried below 50 cm⁻¹ and nine tenths below 381, and the lowest three branches carry 57%. With tunnelling, the conductivity within such a grain is 0.89 W/(m K) along a, 0.89 along b and 1.14 along c. Tunnelling isn't calculated again for the mean values without four-phonon scattering and with one isotope of each element, but is held at 0.48 W/(m K).", "By the fitted force constants, the lowest optical mode at Γ is 53 cm⁻¹, with 68% of its kinetic energy on Na and 28% on F (19% on F1); and the lowest mode of the waves that double the cell, at M, is 37 cm⁻¹, with 42% of its kinetic energy on F (27% on F1 and 15% on F2), 37% on Th and 20% on Na. Under 40 cm⁻¹ the fit can be off by tens of cm⁻¹, and can hide a weak instability. A mode can be low because its atoms are heavy, so these shares needn't show which atom is held most loosely.", "At 300 K its phonons are strongly damped. Heat then also shifts their frequencies, which is left out, and can change the value by a third or more.", "A separate calculation of its harmonic spectrum, by frozen waves, found no imaginary mode at its own wavevectors."]}, "run_times": {"this_property": ["Drawing of randomly displaced supercells: 2 s on 4 vCPUs (AMD EPYC).", "r²SCAN single point, 162 runs: from 8 s (27 atoms, 2×2×2 k-mesh) to 24 s (45 atoms, 8 k-points) on 4 vCPUs (AMD EPYC), summing to 41 min.", "r²SCAN DFPT permittivity and Born charges with their ground state (9 atoms, 96 k-points, further k-points of its own for the field's response): 16 s on 4 vCPUs (AMD EPYC).", "phono3py and FourPhonon, phonon Boltzmann transport with three-phonon scattering and randomly sampled four-phonon processes, after a fit of force constants to given forces (9 atoms, 1,053 three-phonon q-points): 4.2 min on 16 vCPUs (Intel Xeon).", "Together these used 3.9 vCPU-hours."]}}